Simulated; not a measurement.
{"formula": "Sr2Au7Zn12", "space_group": "P-6", "property": "Bader charges", "method": {"name": "r²SCAN, with Bader's analysis of the density", "program": "our DFT code", "known_error": "In our tests on over 100 crystals, our DFT code's and VASP's mean charges of an element differed by 0.01 e in the median, and by about 0.3 e at most, in perchlorates, where our DFT code's match a calculation with all the electrons."}, "notes": ["Sites are numbered by element in the order of the structure's list, and are given only where an element's atoms differ by 0.05 e or more.", "A Bader charge is not an oxidation state: in a salt it's usually smaller, and in an alloy it also counts how the atoms share the space.", "Our own script averages the atoms' charges, and gives any maximum of the density on a bond between two like atoms of a non-metal or metalloid to those atoms.", "Electrons between the atoms, as in an electride, count as an atom's unless the density has a maximum there.", "The values leave out spin–orbit coupling."], "values": {"mean_charges_e": {"Sr": 1.43, "Au": -1.0, "Zn": 0.35}, "charges_of_unlike_sites_e": {"Au1": -0.94, "Au2": -0.96, "Au3": -1.07, "Zn1": 0.28, "Zn2": 0.37, "Zn3": 0.3, "Zn4": 0.44}, "mean_basin_volumes_Å3": {"Sr": 18.5, "Au": 24.3, "Zn": 14.2}}, "structure": {"cell": {"a": 10.11, "c": 4.263}, "sites": [["Sr", "1a", 0, 0, 0], ["Sr", "1d", "1/3", "2/3", 0.5], ["Au", "1e", "2/3", "1/3", 0], ["Au", "3j", 0.0283, 0.4689, 0], ["Au", "3k", 0.2473, 0.2419, 0.5], ["Zn", "3j", 0.1536, 0.7688, 0], ["Zn", "3j", 0.3748, 0.2013, 0], ["Zn", "3k", 0.0122, 0.2878, 0.5], ["Zn", "3k", 0.5558, 0.4129, 0.5]], "relaxed_in": "r²SCAN", "starting_structure": "a calculated one from the Alexandria database"}, "ground_state": {"method": "r²SCAN", "program": "our DFT code", "energy_above_hull_meV_per_atom": 18, "magnetic_order": "none"}, "run_times": {"this_property": ["Our DFT code, r²SCAN single point with Bader charges (21 atoms, 300 k-points): 32 s on 16 vCPUs (AMD EPYC)."]}}